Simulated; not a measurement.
{"formula": "CsCrSe3", "space_group": "P-1", "property": "magnetic ground state among collinear orders", "method": {"name": "r²SCAN+rVV10", "program": "dft", "known_error": "On insulators without a U in our tests, it told rightly whether a magnet has a net moment or is an antiferromagnet in 124 of 135, missed measured ordered moments by 0.4 μB on average, and gave an order to 9 of 22 that really have none. Its competing phases and elements may have used any of our builds. Put on one zero, their energies agreed within 0.13 meV per atom in nine of ten, but about one magnetic run in fifty ended in another state."}, "notes": ["The moments are spins alone, and a site's is that within a sphere whose radius is about 0.4 of its atom's shortest bond.", "A label such as Se1 counts that element's sites, in the structure's order.", "Without a U, the gap in r²SCAN+rVV10 of a compound with moments on an open d shell can be several times too narrow."], "caution": "Some of these results are doubtful; see the notes after them.", "structure": {"cell": {"a": 6.641, "b": 7.668, "c": 7.06, "alpha": 93.5, "beta": 109.57, "gamma": 113.93}, "sites": [["Cs", "2i", 0.2293, 0.3807, 0.1747], ["Cr", "2i", 0.2255, 0.9273, 0.5138], ["Se", "2i", 0.1924, 0.6302, 0.6143], ["Se", "2i", 0.2064, 0.1859, 0.692], ["Se", "2i", 0.3472, 0.9576, 0.2381]], "relaxed_in": "r²SCAN+rVV10", "starting_structure": "a calculated one from the Open Quantum Materials Database"}, "values": {"magnetic_order": "antiferromagnetic", "kind_of_order_is_decided_in_this_method": true, "net_moment_μB_per_formula_unit": 0.0, "site_moments_μB": {"Cr": [2.26, -2.26], "Se1": [0.09, -0.09], "Se2": [0.11, -0.11], "Se3": [0.12, -0.12]}, "list_of_orders": [{"order": "the ground state's order (spins opposed in none of the Cr–Cr pairs at 3.43 Å, all at 5.96 Å and none at 6.38 Å)", "energy_meV_per_magnetic_atom": -11.3}, {"order": "spins opposed in none of the Cr–Cr pairs at 3.43 Å, all at 5.96 Å and all at 6.38 Å", "energy_meV_per_magnetic_atom": -10.0}, {"order": "parallel spins", "energy_meV_per_magnetic_atom": 0}, {"order": "spins opposed in none of the Cr–Cr pairs at 3.43 Å, none at 5.96 Å and all at 6.38 Å", "energy_meV_per_magnetic_atom": 1.8}, {"order": "spins opposed in all of the Cr–Cr pairs at 3.43 Å, all at 5.96 Å and all at 6.38 Å", "energy_meV_per_magnetic_atom": 3.0}]}, "ground_state": {"method": "r²SCAN+rVV10", "program": "dft", "energy_above_hull_meV_per_atom": 92}, "notes_on_the_results": {"notes": ["By their coarse meshes of k-points, the list's energies can be several meV off.", "Spins are parallel out to 3.55 Å, and opposed in all of the Cr–Cr pairs at 5.96 Å and in none at 6.38 Å. The spins form alternating (012) layers, 2.7 Å apart.", "This is the lowest state found from 22 collinear starts. The list's distances and energies, per Cr, are from rougher runs with fewer k-points, on the structure relaxed from parallel spins. With the full k-points, and relaxed only where that promised a gain, this state lies 11.2 meV per Cr below parallel spins. Relaxing this order promised next to no gain, so its structure is the one to which the parallel start relaxed. The list leaves out further states, from +4.0 up. In the list, the state at 0 is a metal."]}}